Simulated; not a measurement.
{"formula": "Y4RuIn2", "space_group": "C2/m", "property": "plasma frequency and Fermi velocity", "method": {"name": "r²SCAN", "program": "The DFT code and BoltzTraP2 26.3.1", "known_error": "In our tests on 28 metals, its plasma frequencies missed the measured ones by 13% in the median and were mostly too high, most of all in the magnets Fe and FeSn, at 1.7 and 2.6 times the measured."}, "notes": ["BoltzTraP2 interpolated the bands from 2269 irreducible k-points. The sums over the Fermi surface are at 300 K, without spin–orbit coupling. The plasma frequency is Drude's, unscreened. All electrons are taken to have one mean free path λ, which isn't calculated. Correlations that make electrons heavier are left out."], "values": {"plasma_frequency_eV": 2.76, "rms_fermi_velocity_1e5_m_per_s": 3.17, "resistivity_times_mean_free_path_1e-16_ohm_m2": 21.9, "lowest_plasma_frequency_eV": 2.52, "highest_plasma_frequency_eV": 3.04, "resistivity_times_mean_free_path_along_best_axis_1e-16_ohm_m2": 18.9, "resistivity_times_mean_free_path_along_worst_axis_1e-16_ohm_m2": 26.0}, "structure": {"cell": {"a": 11.268, "b": 4.705, "c": 8.707, "beta": 125.39}, "sites": [["Y", "4i", 0.0717, 0, 0.355], ["Y", "4i", 0.3304, 0, 0.9401], ["Ru", "2a", 0, 0, 0], ["In", "4i", 0.3446, 0, 0.3275]], "relaxed_in": "r²SCAN", "starting_structure": "a calculated one from the Alexandria database"}, "ground_state": {"method": "r²SCAN", "program": "dft", "energy_above_hull_meV_per_atom": 48, "magnetic_order": "none"}, "notes_on_the_results": {"notes": ["The plasma frequency is 3.04 eV at 3° from the normal to the bc plane, 2.69 at 3° from c and 2.52 along b, with a root mean square of 2.76. On their own k-mesh, these sums have 0.78 states per eV and atom at the Fermi level.", "The resistivity times λ is 18.9 × 10⁻¹⁶ Ω m² at 11° from the normal to the bc plane, 21.8 at 11° from c and 26.0 along b, with a harmonic mean of 21.9."]}, "run_times": {"this_property": ["r²SCAN single point with band energies, 7 runs (7 atoms, 288 k-points): from 10 s (bands at 116 k-points) to 35 s (bands at 2,269 k-points) on 16 vCPUs (AMD EPYC), summing to 1.8 min.", "BoltzTraP2, band interpolation and Boltzmann transport, 4 runs (7 atoms, 5 bands): from 4 s (319 irreducible k-points) to 34 s (2,269 irreducible k-points) on 4 vCPUs (AMD EPYC), summing to 50 s.", "Together these used 32 vCPU-minutes."]}}